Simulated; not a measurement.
{"formula": "InAlAs2", "space_group": "P-4m2", "property": "second-order optical susceptibility", "method": {"name": "r²SCAN perturbation theory to third order, for the electrons at low frequency with the ions held, on the structure from r²SCAN+rVV10", "program": "The DFT code, with our own scripts for the figures over directions", "known_error": "In our tests on CdTe, ZnGeP₂, GaAs and ZnO, whose gaps in r²SCAN are under 1.5 eV, the largest entries were 1.2, 1.2, 1.35 and 3.2 times those measured with infrared light (ZnO's by Zu et al., arXiv:2304.14532), and a smaller entry was far rougher."}, "notes": ["The response has local fields but no excitons, and keeps r²SCAN's own gap, which is about 1.3 eV on its k-mesh, though a mesh can miss the band edges.", "d is half of χ⁽²⁾, in Voigt's notation with x, y and z along a, b and c. Symmetry, and Kleinman's at low frequency, gives the entries that aren't listed, and all change sign in the inverted crystal.", "A powder's d is Kurtz and Perry's root mean square over orientations, which ignores phase matching. The largest d is a size, without its sign.", "A direction in square brackets is a lattice vector's.", "The remaining notes are on the crystal's structure and ground state.", "The gap in r²SCAN+rVV10 is typically 20 to 30% too narrow, by our tests."], "caution": "The crystal's structure or ground state is in some doubt; see the notes after the results.", "structure": {"cell": {"a": 4.144, "c": 5.875}, "sites": [["In", "1a", 0, 0, 0], ["Al", "1c", 0.5, 0.5, 0.5], ["As", "2g", 0, 0.5, 0.2714]], "relaxed_in": "r²SCAN+rVV10", "starting_structure": "a calculated one, made by putting other elements into a structure from the Materials Project or the Crystallography Open Database and relaxing it with the learned potential PET-OMat"}, "values": {"powder_d_pm_per_V": 46.7, "largest_d_with_pump_and_harmonic_polarised_alike_pm_per_V": 63.8, "light_polarised_for_that_d": "along [201]", "d_pm_per_V": {"d31": -55.2}, "refractive_indices_for_light_polarised": {"across c": 3.129, "along c": 3.13}, "miller_ratio_pm_per_V": 0.069}, "ground_state": {"method": "r²SCAN+rVV10", "program": "dft", "energy_above_hull_meV_per_atom": 12, "magnetic_order": "none"}, "notes_on_the_results": {"notes": ["Miller's ratio is the powder's d over the cube of the mean linear susceptibility. The run bounds its own numerical error at 0.02 pm/V in an entry of d.", "The remaining notes are on the crystal's structure and ground state.", "Another structure of this formula, one from Alexandria in space group I-42d, lies 12 meV per atom below the crystal."]}, "run_times": {"this_property": ["r²SCAN DFPT Raman tensors and χ⁽²⁾ with their ground state (4 atoms, 144 k-points, 2,475-point k-mesh for the density and further k-points of its own for the field's response): 3.1 min on 16 vCPUs (AMD EPYC)."]}}